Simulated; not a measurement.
{"formula": "Bi4GeTe7", "space_group": "P-3m1", "property": "the gap, split-off energies, and Rashba and valley splittings of an insulator", "method": {"name": "a study of the band edges with spin–orbit coupling, starting from the crystal as relaxed in r²SCAN+rVV10", "program": "dft", "settings": {"functional": "r2SCAN"}, "run_in": "r²SCAN with spin–orbit coupling", "as_run": ["The DFT code calculated the crystal again in r²SCAN with spin–orbit coupling, self-consistently and with no atom moved."], "in_general": "The DFT code finds the band edges self-consistently with spin–orbit coupling, on the ground state's structure. A Rashba or other linear coefficient is half the slope at which the spins' branches part, from where time reversal joins them. In r²SCAN, split-off energies lie typically 5% under the measurements in Carrier and Wei (arXiv:cond-mat/0403409). One giant Rashba splitting matches Sakano's photoemission (arXiv:1205.3005). The gaps are too narrow. The DFT code gives the levels and spins. Our own scripts take their differences and slopes, and take the crystal field out of a split-off energy by Hopfield's model.", "caveats": ["The real crystal has Ge and Bi partly mixed. This is an ordered model of it."]}, "notes": ["The DFT code calculated the crystal again in r²SCAN with spin–orbit coupling, self-consistently and with no atom moved."], "values": {"band_gap_with_spin–orbit_coupling_in_r²SCAN_in_eV": 0, "split-off_energy_of_the_valence_edge_in_r²SCAN_in_eV": null, "spin_splitting_at_the_valence_edge_in_r²SCAN_in_meV": null, "linear_coefficient_of_the_valence_edge's_spin_splitting_in_r²SCAN_in_eV_Å": null, "share_of_Rashba's_pattern_in_the_valence_edge's_spins_in_r²SCAN_in_%": null, "share_of_the_valence_edge's_spins_on_one_axis_in_r²SCAN_in_%": null, "overall_share_of_the_valence_edge's_spins_on_one_axis_in_r²SCAN_in_%": null, "split-off_energy_of_the_conduction_edge_in_r²SCAN_in_eV": null, "spin_splitting_at_the_conduction_edge_in_r²SCAN_in_meV": null, "linear_coefficient_of_the_conduction_edge's_spin_splitting_in_r²SCAN_in_eV_Å": null, "share_of_Rashba's_pattern_in_the_conduction_edge's_spins_in_r²SCAN_in_%": null, "share_of_the_conduction_edge's_spins_on_one_axis_in_r²SCAN_in_%": null, "overall_share_of_the_conduction_edge's_spins_on_one_axis_in_r²SCAN_in_%": null, "valley_splitting_of_the_valence_edge_in_r²SCAN_in_meV": null}, "structure": {"cell": {"a": 4.359, "c": 24.436}, "sites": [["Bi", "2d", "1/3", "2/3", 0.1523], ["Bi", "2d", "1/3", "2/3", 0.4159], ["Ge", "1a", 0, 0, 0], ["Te", "1b", 0, 0, 0.5], ["Te", "2c", 0, 0, 0.2231], ["Te", "2d", "1/3", "2/3", 0.6549], ["Te", "2d", "1/3", "2/3", 0.9329]], "relaxed_in": "r²SCAN+rVV10", "starting_structure": "a calculated one from the Materials Project"}, "notes_on_the_results": {"notes": ["Band gap with the coupling: none, or under 0.05 eV, against 0.81 eV without it. So the crystal has no band edges to tell of in this functional."]}, "run_times": {"this_calculation": ["r²SCAN single point, 2 runs (12 atoms): 7 s (27 k-points) and 13 s (144 k-points) on 4 vCPUs (AMD EPYC).", "r²SCAN single point with band energies (12 atoms, 98 k-points, bands at 39 k-points): 8 s on 16 vCPUs (AMD EPYC).", "r²SCAN single point with band energies (12 atoms, 98 k-points, bands at 3 k-points): 11 s on 4 vCPUs (AMD EPYC).", "r²SCAN+SOC single point with band energies (12 atoms, 36 k-points, with a search for the band edges over many further k-points): 13 s on 16 vCPUs (AMD EPYC).", "Together these used 7.7 vCPU-minutes."]}}